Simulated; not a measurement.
{"material": "Si/Si₀.₅Ge₀.₅ on Si₀.₅Ge₀.₅(110)", "family": "junctions of silicon, germanium and tin", "design": {"substrate": "Si0.5Ge0.5", "face": "110", "first": "Si", "second": "Si0.5Ge0.5"}, "junction": "Si/Si₀.₅Ge₀.₅ on Si₀.₅Ge₀.₅(110)", "substrate": "Si0.5Ge0.5", "face": "110", "method": "VASP. Each layer is strained to the substrate's lattice and relaxed in r²SCAN+rVV10. Its band edges are HSE06's, plus the shift that spin–orbit coupling gives the valence edge in r²SCAN. A superlattice of the two, relaxed in r²SCAN, lines them up. An alloy's conduction edge is the centre of its lowest unfolded valley. Its valence edge comes from the centre of its cell's three top levels, split again by the standard three-band formula, with its parents' calculated splitting under this strain and the cell's own strength of spin–orbit coupling.", "check_against_measurements": {"summary": "Against 19 measured junctions on (001), the barrier for holes missed by 0.10 eV on average, which passed narrowly. Most were measured by only one laboratory each, 17 have pure silicon as one side, and only three differ in tin, by up to 10%. The four barriers for electrons all join silicon to alloys with at most 35% germanium, so those in germanium-rich or tin alloys are unchecked, as are junctions of germanium with its tin alloys, the (110) face and the gaps.", "properties": {"barrier for holes": {"bar": "met", "least_change_taken_as_resolved": "0.2 eV"}, "barrier for electrons": {"bar": "missed, with only four measured junctions against the six needed, though those were 0.05 eV off on average", "least_change_taken_as_resolved": "0.2 eV"}}}, "limits": "The atoms are at rest and the interfaces abrupt. Each layer is taken as coherent and uniform, whether or not it could be grown so. This method's gaps are mostly too small, by up to about 0.3 eV in cubic III–V compounds, 0.5 in cubic II–VI ones and 0.9 in ZnO, so it can close a narrow gap that is really open. Against the centre of the top levels in cells of 256 atoms, in r²SCAN without spin–orbit coupling, an alloy's valence edge was mostly within 0.04 eV, but up to 0.12 too low in alloys of very unlike anions, whose highest, partly localised level lay up to 0.18 above it. The small cell also mixes the valleys, so the conduction edge can lie 0.3 eV above the cell's lowest level, and is then uncertain by about 0.1.", "definition": "A barrier is the step in energy that a carrier meets in passing from the first layer into the second, as the mean of the superlattice's two interfaces. For electrons it is the second layer's conduction edge less the first's, and for holes the first layer's valence edge less the second's.", "barriers_eV": {"HSE06": {"electrons": 0.3, "holes": -0.227}, "HSE06 with spin–orbit coupling": {"electrons": 0.3, "holes": -0.284}}, "alignment_as_calculated": "of type II, with electrons in the first layer and holes in the second, whose edges lie 0.69 eV apart", "first_layer": {"material": "Si", "cell": "four atoms", "unstrained_a_by_Vegards_law_A": 5.432, "mean_strain_in_plane_percent": 2.01, "strain_along_growth_axis_percent": -0.91, "mean_tensile_stress_in_plane_GPa": 4.3, "mean_bond_lengths_A": {"Si–Si": 2.377}, "band_gap_eV": {"HSE06": 0.977, "HSE06 with spin–orbit coupling": 0.975}, "HSE06_valleys_above_conduction_edge_eV": {"Δ": [-0.0, -0.0, 0.07], "X": [0.16, 0.16, 0.06], "L": [0.81, 0.81, 1.1, 1.1], "Γ": [1.96]}, "r2SCAN_splitting_of_top_two_valence_bands_eV": 0.242, "structure_before_relaxing": {"cell_A": [[3.918, 0.0, 0.0], [0.0, 5.541, 0.0], [0.0, 0.0, 3.795]], "symbols": ["Si", "Si", "Si", "Si"], "positions_A": [[0.0, 0.0, 0.949], [0.0, 1.385, 2.847], [1.959, 2.77, 2.847], [1.959, 4.156, 0.949]]}, "structure_after_relaxing": {"cell_A": [[3.918, 0.0, 0.0], [0.0, 5.541, 0.0], [0.0, 0.0, 3.806]], "symbols": ["Si", "Si", "Si", "Si"], "positions_A": [[-0.0, -0.009, 0.951], [0.0, 1.394, 2.854], [1.959, 2.761, 2.854], [1.959, 4.165, 0.951]]}}, "second_layer": {"material": "Si0.5Ge0.5", "cell": "one special quasirandom structure of 32 atoms", "unstrained_a_by_Vegards_law_A": 5.541, "mean_strain_in_plane_percent": 0.0, "strain_along_growth_axis_percent": -0.19, "mean_tensile_stress_in_plane_GPa": 0.3, "mean_bond_lengths_A": {"Ge–Ge": 2.439, "Si–Ge": 2.397, "Si–Si": 2.359}, "band_gap_eV": {"HSE06": 1.05, "HSE06 with spin–orbit coupling": 0.991}, "HSE06_valleys_above_conduction_edge_eV": {"Δ": [0.02, 0.02, 0.0], "X": [0.17, 0.17, 0.13], "L": [0.42, 0.42, 0.44, 0.44], "Γ": [1.46]}, "splitting_of_top_two_valence_bands_from_its_parents_under_this_strain_eV": 0.0, "small_cells_own_highest_level_above_the_valence_edge_eV": 0.014, "structure_before_relaxing": {"cell_A": [[7.836, 0.0, 0.0], [0.0, 11.082, 0.0], [0.0, 0.0, 7.836]], "symbols": ["Ge", "Si", "Ge", "Ge", "Ge", "Si", "Si", "Si", "Ge", "Ge", "Si", "Ge", "Ge", "Ge", "Ge", "Si", "Si", "Si", "Si", "Ge", "Si", "Si", "Ge", "Si", "Si", "Ge", "Ge", "Ge", "Si", "Ge", "Si", "Si"], "positions_A": [[0.0, 0.0, 0.98], [0.0, 1.385, 2.939], [1.959, 2.77, 2.939], [1.959, 4.156, 0.98], [0.0, 0.0, 4.898], [0.0, 1.385, 6.857], [1.959, 2.77, 6.857], [1.959, 4.156, 4.898], [0.0, 5.541, 0.98], [0.0, 6.926, 2.939], [1.959, 8.312, 2.939], [1.959, 9.697, 0.98], [0.0, 5.541, 4.898], [0.0, 6.926, 6.857], [1.959, 8.312, 6.857], [1.959, 9.697, 4.898], [3.918, 0.0, 0.98], [3.918, 1.385, 2.939], [5.877, 2.77, 2.939], [5.877, 4.156, 0.98], [3.918, 0.0, 4.898], [3.918, 1.385, 6.857], [5.877, 2.77, 6.857], [5.877, 4.156, 4.898], [3.918, 5.541, 0.98], [3.918, 6.926, 2.939], [5.877, 8.312, 2.939], [5.877, 9.697, 0.98], [3.918, 5.541, 4.898], [3.918, 6.926, 6.857], [5.877, 8.312, 6.857], [5.877, 9.697, 4.898]]}, "structure_after_relaxing": {"cell_A": [[7.836, 0.0, 0.0], [0.0, 11.082, 0.0], [0.0, 0.0, 7.821]], "symbols": ["Ge", "Si", "Ge", "Ge", "Ge", "Si", "Si", "Si", "Ge", "Ge", "Si", "Ge", "Ge", "Ge", "Ge", "Si", "Si", "Si", "Si", "Ge", "Si", "Si", "Ge", "Si", "Si", "Ge", "Ge", "Ge", "Si", "Ge", "Si", "Si"], "positions_A": [[0.0, 0.056, 0.978], [-0.028, 1.412, 2.95], [1.974, 2.743, 2.963], [1.99, 4.135, 0.947], [-0.0, -0.003, 4.888], [0.028, 1.412, 6.826], [1.974, 2.744, 6.813], [1.989, 4.134, 4.916], [-0.0, 5.544, 0.978], [0.031, 6.956, 2.951], [1.977, 8.337, 2.963], [1.99, 9.72, 1.009], [0.0, 5.485, 4.888], [-0.031, 6.956, 6.825], [1.976, 8.337, 6.814], [1.989, 9.718, 4.86], [3.918, 0.052, 0.978], [3.946, 1.359, 2.947], [5.862, 2.744, 2.964], [5.846, 4.135, 1.008], [3.918, -0.002, 4.888], [3.89, 1.359, 6.829], [5.862, 2.743, 6.813], [5.847, 4.134, 4.86], [3.918, 5.541, 0.978], [3.887, 6.897, 2.948], [5.86, 8.337, 2.963], [5.846, 9.72, 0.946], [3.918, 5.487, 4.888], [3.949, 6.897, 6.828], [5.859, 8.337, 6.813], [5.847, 9.718, 4.916]]}}, "superlattice_before_relaxing": {"cell_A": [[7.836, 0.0, 0.0], [0.0, 11.082, 0.0], [0.0, 0.0, 30.865]], "symbols": ["Si", "Si", "Si", "Si", "Si", "Si", "Si", "Si", "Si", "Si", "Si", "Si", "Si", "Si", "Si", "Si", "Si", "Si", "Si", "Si", "Si", "Si", "Si", "Si", "Si", "Si", "Si", "Si", "Si", "Si", "Si", "Si", "Si", "Si", "Si", "Si", "Si", "Si", "Si", "Si", "Si", "Si", "Si", "Si", "Si", "Si", "Si", "Si", "Si", "Si", "Si", "Si", "Si", "Si", "Si", "Si", "Si", "Si", "Si", "Si", "Si", "Si", "Si", "Si", "Ge", "Si", "Ge", "Ge", "Ge", "Si", "Si", "Si", "Ge", "Ge", "Si", "Ge", "Ge", "Ge", "Ge", "Si", "Si", "Si", "Si", "Ge", "Si", "Si", "Ge", "Si", "Si", "Ge", "Ge", "Ge", "Si", "Ge", "Si", "Si", "Ge", "Si", "Ge", "Ge", "Ge", "Si", "Si", "Si", "Ge", "Ge", "Si", "Ge", "Ge", "Ge", "Ge", "Si", "Si", "Si", "Si", "Ge", "Si", "Si", "Ge", "Si", "Si", "Ge", "Ge", "Ge", "Si", "Ge", "Si", "Si"], "positions_A": [[0.0, 11.073, 0.951], [0.0, 1.394, 2.854], [1.959, 2.761, 2.854], [1.959, 4.165, 0.951], [0.0, 11.073, 4.757], [0.0, 1.394, 6.66], [1.959, 2.761, 6.66], [1.959, 4.165, 4.757], [0.0, 11.073, 8.563], [0.0, 1.394, 10.466], [1.959, 2.761, 10.466], [1.959, 4.165, 8.563], [0.0, 11.073, 12.369], [0.0, 1.394, 14.272], [1.959, 2.761, 14.272], [1.959, 4.165, 12.369], [0.0, 5.532, 0.951], [0.0, 6.935, 2.854], [1.959, 8.302, 2.854], [1.959, 9.706, 0.951], [0.0, 5.532, 4.757], [0.0, 6.935, 6.66], [1.959, 8.302, 6.66], [1.959, 9.706, 4.757], [0.0, 5.532, 8.563], [0.0, 6.935, 10.466], [1.959, 8.302, 10.466], [1.959, 9.706, 8.563], [0.0, 5.532, 12.369], [0.0, 6.935, 14.272], [1.959, 8.302, 14.272], [1.959, 9.706, 12.369], [3.918, 11.073, 0.951], [3.918, 1.394, 2.854], [5.877, 2.761, 2.854], [5.877, 4.165, 0.951], [3.918, 11.073, 4.757], [3.918, 1.394, 6.66], [5.877, 2.761, 6.66], [5.877, 4.165, 4.757], [3.918, 11.073, 8.563], [3.918, 1.394, 10.466], [5.877, 2.761, 10.466], [5.877, 4.165, 8.563], [3.918, 11.073, 12.369], [3.918, 1.394, 14.272], [5.877, 2.761, 14.272], [5.877, 4.165, 12.369], [3.918, 5.532, 0.951], [3.918, 6.935, 2.854], [5.877, 8.302, 2.854], [5.877, 9.706, 0.951], [3.918, 5.532, 4.757], [3.918, 6.935, 6.66], [5.877, 8.302, 6.66], [5.877, 9.706, 4.757], [3.918, 5.532, 8.563], [3.918, 6.935, 10.466], [5.877, 8.302, 10.466], [5.877, 9.706, 8.563], [3.918, 5.532, 12.369], [3.918, 6.935, 14.272], [5.877, 8.302, 14.272], [5.877, 9.706, 12.369], [0.0, 0.056, 16.201], [7.808, 1.412, 18.173], [1.974, 2.743, 18.186], [1.99, 4.135, 16.17], [0.0, 11.079, 20.112], [0.028, 1.412, 22.05], [1.974, 2.744, 22.036], [1.989, 4.134, 20.139], [7.836, 5.544, 16.201], [0.031, 6.956, 18.175], [1.977, 8.337, 18.187], [1.99, 9.72, 16.232], [0.0, 5.485, 20.112], [7.805, 6.956, 22.049], [1.976, 8.337, 22.037], [1.989, 9.718, 20.084], [3.918, 0.052, 16.201], [3.946, 1.359, 18.171], [5.862, 2.744, 18.187], [5.846, 4.135, 16.232], [3.918, 11.08, 20.112], [3.89, 1.359, 22.052], [5.862, 2.743, 22.037], [5.847, 4.134, 20.084], [3.918, 5.541, 16.201], [3.887, 6.897, 18.172], [5.86, 8.337, 18.186], [5.846, 9.72, 16.17], [3.918, 5.487, 20.112], [3.949, 6.897, 22.051], [5.859, 8.337, 22.036], [5.847, 9.718, 20.14], [0.0, 0.056, 24.022], [7.808, 1.412, 25.994], [1.974, 2.743, 26.007], [1.99, 4.135, 23.991], [0.0, 11.079, 27.932], [0.028, 1.412, 29.871], [1.974, 2.744, 29.857], [1.989, 4.134, 27.96], [7.836, 5.544, 24.022], [0.031, 6.956, 25.996], [1.977, 8.337, 26.008], [1.99, 9.72, 24.053], [0.0, 5.485, 27.932], [7.805, 6.956, 29.869], [1.976, 8.337, 29.858], [1.989, 9.718, 27.905], [3.918, 0.052, 24.022], [3.946, 1.359, 25.992], [5.862, 2.744, 26.008], [5.846, 4.135, 24.053], [3.918, 11.08, 27.932], [3.89, 1.359, 29.873], [5.862, 2.743, 29.858], [5.847, 4.134, 27.905], [3.918, 5.541, 24.022], [3.887, 6.897, 25.993], [5.86, 8.337, 26.007], [5.846, 9.72, 23.991], [3.918, 5.487, 27.932], [3.949, 6.897, 29.872], [5.859, 8.337, 29.857], [5.847, 9.718, 27.96]]}, "superlattice_after_relaxing": {"cell_A": [[7.836, 0.0, 0.0], [0.0, 11.082, 0.0], [0.0, 0.0, 30.865]], "symbols": ["Si", "Si", "Si", "Si", "Si", "Si", "Si", "Si", "Si", "Si", "Si", "Si", "Si", "Si", "Si", "Si", "Si", "Si", "Si", "Si", "Si", "Si", "Si", "Si", "Si", "Si", "Si", "Si", "Si", "Si", "Si", "Si", "Si", "Si", "Si", "Si", "Si", "Si", "Si", "Si", "Si", "Si", "Si", "Si", "Si", "Si", "Si", "Si", "Si", "Si", "Si", "Si", "Si", "Si", "Si", "Si", "Si", "Si", "Si", "Si", "Si", "Si", "Si", "Si", "Ge", "Si", "Ge", "Ge", "Ge", "Si", "Si", "Si", "Ge", "Ge", "Si", "Ge", "Ge", "Ge", "Ge", "Si", "Si", "Si", "Si", "Ge", "Si", "Si", "Ge", "Si", "Si", "Ge", "Ge", "Ge", "Si", "Ge", "Si", "Si", "Ge", "Si", "Ge", "Ge", "Ge", "Si", "Si", "Si", "Ge", "Ge", "Si", "Ge", "Ge", "Ge", "Ge", "Si", "Si", "Si", "Si", "Ge", "Si", "Si", "Ge", "Si", "Si", "Ge", "Ge", "Ge", "Si", "Ge", "Si", "Si"], "positions_A": [[0.001, 11.08, 0.946], [-0.001, 1.394, 2.852], [1.958, 2.758, 2.85], [1.961, 4.154, 0.945], [-0.0, 11.07, 4.751], [-0.0, 1.395, 6.652], [1.96, 2.761, 6.649], [1.959, 4.167, 4.749], [0.0, 11.074, 8.555], [0.0, 1.393, 10.459], [1.958, 2.761, 10.454], [1.959, 4.164, 8.552], [0.0, 11.068, 12.361], [0.001, 1.416, 14.238], [1.966, 2.749, 14.23], [1.961, 4.171, 12.35], [-0.001, 5.513, 0.978], [0.001, 6.936, 2.858], [1.958, 8.302, 2.851], [1.961, 9.728, 0.968], [-0.0, 5.534, 4.759], [0.0, 6.937, 6.658], [1.96, 8.302, 6.657], [1.959, 9.704, 4.754], [0.0, 5.53, 8.555], [-0.0, 6.935, 10.453], [1.958, 8.302, 10.459], [1.959, 9.707, 8.558], [0.0, 5.532, 12.353], [-0.001, 6.959, 14.232], [1.966, 8.297, 14.254], [1.961, 9.707, 12.361], [3.917, 11.079, 0.943], [3.919, 1.398, 2.847], [5.878, 2.757, 2.861], [5.875, 4.165, 0.973], [3.918, 11.07, 4.747], [3.918, 1.394, 6.652], [5.877, 2.761, 6.656], [5.877, 4.168, 4.757], [3.918, 11.074, 8.559], [3.918, 1.396, 10.464], [5.878, 2.761, 10.461], [5.877, 4.164, 8.558], [3.918, 11.067, 12.365], [3.917, 1.391, 14.266], [5.87, 2.751, 14.244], [5.875, 4.17, 12.359], [3.919, 5.512, 0.974], [3.917, 6.939, 2.852], [5.878, 8.303, 2.84], [5.875, 9.717, 0.94], [3.918, 5.534, 4.755], [3.918, 6.935, 6.658], [5.877, 8.302, 6.651], [5.877, 9.704, 4.746], [3.918, 5.531, 8.559], [3.918, 6.937, 10.459], [5.878, 8.302, 10.452], [5.877, 9.708, 8.552], [3.918, 5.531, 12.359], [3.919, 6.932, 14.261], [5.87, 8.295, 14.241], [5.875, 9.707, 12.352], [-0.0, 0.048, 16.207], [7.809, 1.412, 18.174], [1.975, 2.746, 18.191], [1.988, 4.145, 16.178], [-0.0, 11.084, 20.117], [0.028, 1.412, 22.058], [1.974, 2.743, 22.047], [1.989, 4.129, 20.148], [7.836, 5.562, 16.173], [0.03, 6.956, 18.168], [1.979, 8.339, 18.188], [1.989, 9.698, 16.212], [0.0, 5.483, 20.108], [7.805, 6.955, 22.051], [1.975, 8.338, 22.039], [1.99, 9.722, 20.086], [3.919, 0.046, 16.21], [3.946, 1.356, 18.177], [5.861, 2.748, 18.178], [5.848, 4.133, 16.208], [3.918, 11.085, 20.121], [3.89, 1.361, 22.06], [5.863, 2.743, 22.041], [5.847, 4.129, 20.083], [3.918, 5.559, 16.179], [3.888, 6.893, 18.172], [5.859, 8.337, 18.202], [5.848, 9.71, 16.182], [3.918, 5.483, 20.114], [3.949, 6.897, 22.054], [5.859, 8.339, 22.045], [5.846, 9.722, 20.151], [-0.0, 0.056, 24.031], [7.808, 1.414, 26.002], [1.975, 2.743, 26.022], [1.99, 4.135, 24.003], [-0.0, 11.086, 27.942], [0.027, 1.39, 29.905], [1.967, 2.755, 29.9], [1.987, 4.126, 27.981], [7.836, 5.546, 24.031], [0.032, 6.957, 26.01], [1.978, 8.34, 26.015], [1.99, 9.721, 24.058], [-0.0, 5.485, 27.95], [7.806, 6.932, 29.913], [1.968, 8.344, 29.875], [1.988, 9.719, 27.914], [3.918, 0.052, 24.027], [3.947, 1.358, 25.995], [5.861, 2.744, 26.015], [5.846, 4.135, 24.059], [3.918, 11.087, 27.938], [3.891, 1.364, 29.88], [5.869, 2.753, 29.888], [5.849, 4.126, 27.917], [3.918, 5.541, 24.026], [3.887, 6.894, 26.0], [5.859, 8.338, 26.022], [5.846, 9.72, 24.003], [3.918, 5.486, 27.944], [3.948, 6.902, 29.883], [5.867, 8.345, 29.888], [5.848, 9.719, 27.978]]}, "run_times": ["r²SCAN+rVV10 relaxation of a strained layer in VASP, 2 runs (4 to 32 atoms): 57 to 837 s each on 16 vCPUs (AMD EPYC).", "r²SCAN and HSE06 levels of a strained layer in VASP, 2 runs (4 to 32 atoms): 22 to 1,594 s each on 16 vCPUs (AMD EPYC, Intel Xeon).", "r²SCAN levels of a strained layer, without and with spin–orbit coupling, in VASP, 2 runs (4 to 32 atoms): 19 to 522 s each on 16 vCPUs (Intel Xeon).", "r²SCAN relaxation of the superlattice in VASP (128 atoms): 520 s on 60 vCPUs (AMD EPYC)."]}